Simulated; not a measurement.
{"formula": "Y4Zr3O12", "space_group": "P-1", "property": "electric field gradients and quadrupole couplings", "method": {"name": "r²SCAN", "program": "dft", "known_error": "In our tests on 74 crystals, 83 quadrupole couplings of various elements lay typically 10% from the measured ones, and within 25% four times in five, though small ones can be far off."}, "notes": ["The gradients are for atoms at rest. Vzz is the tensor's principal value of largest size. A coupling is the size of eQVzz/h, for the isotope's tabulated quadrupole moment Q (Stone, IAEA, INDC(NDS)-0833, 2021). A site's number counts its element's sites in the structure's order.", "The remaining notes are on the crystal's structure and ground state.", "The gap in r²SCAN is typically 20 to 30% too narrow, by our tests."], "caution": "Some of these results are doubtful; see the notes after them.", "values": {"sites": {"Y1": {"Vzz_1e21_V_per_m2": 8.95, "asymmetry": 0.8}, "Y2": {"Vzz_1e21_V_per_m2": 5.24, "asymmetry": 0.68}, "Y3": {"Vzz_1e21_V_per_m2": -9.82, "asymmetry": 0.06}, "Y4": {"Vzz_1e21_V_per_m2": -7.76, "asymmetry": 0.37}, "Zr1": {"Vzz_1e21_V_per_m2": 7.79, "asymmetry": 0.37, "isotope": "91Zr", "quadrupole_coupling_size_MHz": 33.2, "highest_NQR_line_MHz": 9.69}, "Zr2": {"Vzz_1e21_V_per_m2": 9.63, "asymmetry": 0.64, "isotope": "91Zr", "quadrupole_coupling_size_MHz": 41.0, "highest_NQR_line_MHz": 11.5}, "Zr3": {"Vzz_1e21_V_per_m2": 12.3, "asymmetry": 0.29, "isotope": "91Zr", "quadrupole_coupling_size_MHz": 52.2, "highest_NQR_line_MHz": 15.4}, "O1": {"Vzz_1e21_V_per_m2": 3.05, "asymmetry": 0.2, "Vzz_axis": "at 31° to its shortest bond (to Zr)", "isotope": "17O", "quadrupole_coupling_size_MHz": 1.88, "highest_NQR_line_MHz": 0.561}, "O2": {"Vzz_1e21_V_per_m2": -2.3, "asymmetry": 0.71, "Vzz_axis": "at 74° to its shortest bond (to Zr)", "isotope": "17O", "quadrupole_coupling_size_MHz": 1.42, "highest_NQR_line_MHz": 0.395}, "O3": {"Vzz_1e21_V_per_m2": -1.86, "asymmetry": 0.81, "Vzz_axis": "at 68° to its shortest bond (to Zr)", "isotope": "17O", "quadrupole_coupling_size_MHz": 1.15, "highest_NQR_line_MHz": 0.314}, "O4": {"Vzz_1e21_V_per_m2": -2.3, "asymmetry": 0.84, "Vzz_axis": "at 89° to its shortest bond (to Zr)", "isotope": "17O", "quadrupole_coupling_size_MHz": 1.42, "highest_NQR_line_MHz": 0.387}, "O5": {"Vzz_1e21_V_per_m2": -2.0, "asymmetry": 0.67, "Vzz_axis": "at 19° to its shortest bond (to Zr)", "isotope": "17O", "quadrupole_coupling_size_MHz": 1.24, "highest_NQR_line_MHz": 0.346}, "O6": {"Vzz_1e21_V_per_m2": 2.0, "asymmetry": 0.58, "Vzz_axis": "at 89° to its shortest bond (to Zr)", "isotope": "17O", "quadrupole_coupling_size_MHz": 1.24, "highest_NQR_line_MHz": 0.352}, "O7": {"Vzz_1e21_V_per_m2": 2.74, "asymmetry": 0.67, "Vzz_axis": "at 81° to its shortest bond (to Y)", "isotope": "17O", "quadrupole_coupling_size_MHz": 1.69, "highest_NQR_line_MHz": 0.473}, "O8": {"Vzz_1e21_V_per_m2": 2.27, "asymmetry": 0.26, "Vzz_axis": "at 26° to its shortest bond (to Zr)", "isotope": "17O", "quadrupole_coupling_size_MHz": 1.41, "highest_NQR_line_MHz": 0.417}, "O9": {"Vzz_1e21_V_per_m2": -2.26, "asymmetry": 0.71, "Vzz_axis": "at 80° to its shortest bond (to Zr)", "isotope": "17O", "quadrupole_coupling_size_MHz": 1.4, "highest_NQR_line_MHz": 0.388}, "O10": {"Vzz_1e21_V_per_m2": 1.92, "asymmetry": 0.46, "Vzz_axis": "at 17° to its shortest bond (to Zr)", "isotope": "17O", "quadrupole_coupling_size_MHz": 1.19, "highest_NQR_line_MHz": 0.343}, "O11": {"Vzz_1e21_V_per_m2": -1.5, "asymmetry": 0.75, "Vzz_axis": "at 44° to its shortest bond (to Zr)", "isotope": "17O", "quadrupole_coupling_size_MHz": 0.93, "highest_NQR_line_MHz": 0.257}, "O12": {"Vzz_1e21_V_per_m2": 1.53, "asymmetry": 0.42, "Vzz_axis": "at 90° to its shortest bond (to Zr)", "isotope": "17O", "quadrupole_coupling_size_MHz": 0.944, "highest_NQR_line_MHz": 0.274}}}, "structure": {"cell": {"a": 6.362, "b": 6.443, "c": 12.768, "alpha": 99.29, "beta": 99.25, "gamma": 99.33}, "sites": [["Y", "2i", 0.1129, 0.134, 0.4015], ["Y", "2i", 0.1914, 0.3898, 0.6819], ["Y", "2i", 0.2034, 0.3897, 0.1813], ["Y", "2i", 0.3584, 0.6948, 0.9479], ["Zr", "2i", 0.1079, 0.1434, 0.9056], ["Zr", "2i", 0.3528, 0.6733, 0.4471], ["Zr", "2i", 0.4913, 0.9933, 0.7469], ["O", "2i", 0.0648, 0.8321, 0.9621], ["O", "2i", 0.0717, 0.4146, 0.8423], ["O", "2i", 0.0899, 0.8187, 0.4614], ["O", "2i", 0.0931, 0.4333, 0.3423], ["O", "2i", 0.1804, 0.0562, 0.7158], ["O", "2i", 0.1839, 0.0353, 0.2048], ["O", "2i", 0.3144, 0.4046, 0.029], ["O", "2i", 0.3275, 0.4231, 0.5336], ["O", "2i", 0.4224, 0.0758, 0.9056], ["O", "2i", 0.426, 0.6966, 0.2934], ["O", "2i", 0.4278, 0.6833, 0.7787], ["O", "2i", 0.4717, 0.1112, 0.4107]], "relaxed_in": "r²SCAN", "starting_structure": "a calculated one from the Materials Project"}, "ground_state": {"method": "r²SCAN", "program": "dft", "energy_above_hull_meV_per_atom": 7, "magnetic_order": "none"}, "notes_on_the_results": {"notes": ["By Löwdin's projections, O1's p orbital along the axis of Vzz holds 1.64 electrons, and the two across it 1.69 each on average; O4's p orbital along the axis of Vzz holds 1.70 electrons, and the two across it 1.66 each on average; O7's p orbital along the axis of Vzz holds 1.65 electrons, and the two across it 1.69 each on average. These counts move charge from anions to cations, so they compare only between sites with like neighbours, and to about 0.03 electron. In our tests an imbalance of under 0.2 electron followed the gradient poorly.", "Where the asymmetry is near 1, Vzz's sign and axis say little.", "The remaining notes are on the crystal's structure and ground state.", "The crystal lies 7 meV per atom above another structure of this formula, one from the Materials Project in space group P-1 too but with its atoms arranged differently."]}, "run_times": {"this_property": ["r²SCAN single point with electric field gradients (38 atoms, 100 k-points): 22 s on 16 vCPUs (AMD EPYC).", "r²SCAN single point (38 atoms, 100 k-points): 66 s on 16 vCPUs (AMD EPYC).", "Together these used 23 vCPU-minutes."]}}